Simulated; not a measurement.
{"formula": "IrP3", "space_group": "Im-3", "property": "point defect", "of": {"defect": "Se on P's site"}, "method": {"name": "HSE06 supercell at one k-point, with the atoms held where r²SCAN left them after a search in PBEsol, and corrected for its size", "program": "VASP 6.6.1, with our DFT code for the band gap and the permittivities, our DFT code for the step to the valence-band top, and pydefect 0.10.1 for the correction", "known_error": "Twenty donors' levels were 0.13 eV from measured ones on average, but the eight deeper than 0.1 eV were 0.3 off and the worst 1.2. Any check of this hybrid's levels against measurement, here or in the notes, used r²SCAN's step from the supercell's highest filled level to the valence-band top. None was repeated with the hybrid's own step, which is used here. That step is calculated in our DFT code, and is taken to be the same in VASP."}, "notes": ["Charges from +1 to −1 were calculated, in a supercell of 64 atoms whose images lie 11.4 Å apart. There, at one mean-value k-point, away from Γ, VASP relaxed ten defect structures with PBEsol, and then, with r²SCAN, the best at each charge that the defect held. A relaxation stops, often at its first step in the second functional, once it is predicted to gain under 4 meV more in the first or 8 meV in the second, and that gain is counted. One that runs out of steps may have up to 50 meV left. The size correction (after Kumagai and Oba) uses a static permittivity of 15.9.", "Only the nearest neighbours are listed, so longer bonds may be left out."], "caution": "Some of these results are doubtful; see the notes after them.", "values": {"host_band_gap_eV": 0.72, "stable_charges": [1, 0, -1], "transition_levels": [{"charges": "+1/0", "above_valence_band_eV": 0.14, "below_conduction_band_eV": 0.58}, {"charges": "0/-1", "above_valence_band_eV": 0.15, "below_conduction_band_eV": 0.57}]}, "structure": {"cell": {"a": 8.043}, "sites": [["Ir", "8c", 0.25, 0.25, 0.25], ["P", "24g", 0, 0.1392, 0.3542]], "relaxed_in": "r²SCAN", "starting_structure": "a calculated one from the Materials Project"}, "ground_state": {"method": "r²SCAN", "program": "our DFT code", "energy_above_hull_meV_per_atom": 0, "magnetic_order": "none"}, "notes_on_the_results": {"notes": ["VASP then ran HSE06 on three of the defect's structures and on the perfect cell, with the atoms held. Those are the states that were stable in r²SCAN or might become so, and the hybrid hasn't tested any other charge. The valence-band top is the perfect cell's highest level, moved by HSE06's own step from its k-point to the true top, and the gap of 0.7 eV is HSE06's by our DFT code. These values leave out spin–orbit coupling, which widens the ground state's gap by 0.06 eV. The step from the perfect cell's highest filled level to the valence-band top is 1.10 eV, by two HSE06 runs in our DFT code on r²SCAN's structures: the perfect supercell at its one k-point, and the crystal's own cell on a k-mesh. Having only one k-point shifts that level, usually downwards through the exact exchange, and counting the step from it cancels that error.", "As the Fermi level rises through the gap, the defect's charge goes from +1 to 0, then −1. (+1/0) lies 0.14 eV above the valence-band top and 0.58 eV below the conduction-band bottom. (0/−1) lies 0.15 eV above the valence-band top and 0.57 eV below the conduction-band bottom.", "Counting from the valence-band top, the study from r²SCAN's energies, in the same gap, has (+1/0) at 0.09 eV; (0/−1) at 0.19 eV.", "At a charge of +1, it has 2 P at 2.33 to 2.47 Å and 2 Ir at 2.43 Å, where P had 2 P at 2.24 to 2.35 Å and 2 Ir at 2.35 Å. At a charge of 0, with one unpaired electron and 42% of the atoms' spin on one P, it has 1 P at 2.25 Å and 2 Ir at 2.42 Å, where P had 2 P at 2.24 to 2.35 Å and 2 Ir at 2.35 Å (of which 1 P is now 2.82 Å away). At a charge of −1, it has 1 P at 2.26 Å and 2 Ir at 2.44 Å, where P had 2 P at 2.24 to 2.35 Å and 2 Ir at 2.35 Å (of which 1 P is now 3.30 Å away), and one P atom has moved 1.0 Å away from the defect's site.", "The charge 0 is stable by only 0.01 eV, which is within this method's error, so it may not be stable at all.", "The remaining notes are on the crystal's structure and ground state.", "In r²SCAN, a gap as narrow as this crystal's is often half the real one, or less."]}, "run_times": {"this_property": ["Our DFT code, r²SCAN single point (16 atoms, 32 k-points): 8 s on 4 vCPUs (AMD EPYC).", "Our DFT code, HSE06 single point with band energies (16 atoms, 4×4×4 k-mesh, bands at 2 k-points): 63 s on 16 vCPUs (AMD EPYC).", "Our DFT code, r²SCAN single point with band energies (16 atoms, 5×5×5 k-mesh, bands at 4 k-points): 10 s on 4 vCPUs (AMD EPYC).", "Our DFT code, r²SCAN DFPT Γ-point phonons, permittivity and Born charges with their ground state (16 atoms, 6×6×6 k-mesh, further k-points of its own for the field's response): 79 s on 16 vCPUs (AMD EPYC).", "pydefect, finite-size charge corrections, 11 runs: 2 to 3 s each on 4 vCPUs (AMD EPYC), summing to 30 s.", "Our DFT code, HSE06 single point of the perfect supercell for the step to the valence-band top (64 atoms, 1 k-point): 20 s on 16 vCPUs (Intel Xeon).", "Our DFT code, HSE06 single point with band edges for the step to the valence-band top (16 atoms, 125 k-points): 42 s on 16 vCPUs (Intel Xeon).", "Its runs, timed or not, include those on the perfect crystal, and the semilocal search for the defect's structures."]}}